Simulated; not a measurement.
{"formula": "FePd2F8", "space_group": "C2/m", "property": "plasma frequency and Fermi velocity", "method": {"name": "r²SCAN+U (U = 2.5 eV on Fe)", "program": "The DFT code and BoltzTraP2 26.3.1", "known_error": "In our tests on 28 metals, its plasma frequencies missed the measured ones by 13% in the median and were mostly too high, most of all in the magnets Fe and FeSn, at 1.7 and 2.6 times the measured."}, "notes": ["BoltzTraP2 interpolated the bands from 570 irreducible k-points. The sums over the Fermi surface are at 300 K, without spin–orbit coupling. The plasma frequency is Drude's, unscreened. All electrons are taken to have one mean free path λ, which isn't calculated. Correlations that make electrons heavier are left out.", "These figures depend on the U, and this method can leave a real Mott insulator metallic.", "These are the figures of the magnetic order that is given, and can change much with that order.", "The remaining notes are on the crystal's structure and ground state.", "r²SCAN+U can choose the wrong magnetic order, or give one to a crystal that really has none."], "caution": "Some of these results are doubtful; see the notes after them.", "structure": {"cell": {"a": 8.876, "b": 6.619, "c": 4.833, "beta": 97.26}, "sites": [["Fe", "2a", 0, 0, 0], ["Pd", "4i", 0.3735, 0, 0.7485], ["F", "4i", 0.1506, 0, 0.7462], ["F", "4i", 0.4085, 0, 0.2554], ["F", "8j", 0.1197, 0.2001, 0.2296]], "relaxed_in": "r²SCAN+U (U = 2.5 eV on Fe)", "starting_structure": "a calculated one from the Alexandria database"}, "values": {"plasma_frequency_eV": 1.87, "rms_fermi_velocity_1e5_m_per_s": 3.98, "resistivity_times_mean_free_path_1e-16_ohm_m2": 56.3, "lowest_plasma_frequency_eV": 0.12, "highest_plasma_frequency_eV": 3.23, "resistivity_times_mean_free_path_along_best_axis_1e-16_ohm_m2": 18.8, "resistivity_times_mean_free_path_along_worst_axis_1e-16_ohm_m2": null}, "ground_state": {"method": "r²SCAN+U", "program": "dft", "energy_above_hull_meV_per_atom": 84, "magnetic_order": "antiferromagnetic", "kind_of_order_is_decided_in_this_method": false}, "notes_on_the_results": {"notes": ["The plasma frequency is 3.23 eV along c, 0.13 normal to the bc plane and 0.12 along b, with a root mean square of 1.87. On their own k-mesh, these sums have 0.11 states per eV and atom at the Fermi level.", "The resistivity times λ is 18.8 × 10⁻¹⁶ Ω m² along c, 11000 normal to the bc plane and 15000 along b, with a harmonic mean of 56.3. A product of over 999 isn't given as a value, since it is only rough, and the k-mesh's noise can make it far too low.", "A plasma frequency under 0.2 eV may be mostly the k-mesh's noise.", "Its free electrons move almost only along one direction. Such a metal often opens a gap by a Peierls distortion, which needs a larger cell or less symmetry than the relaxation allows.", "The remaining notes are on the crystal's structure and ground state.", "The magnetic order is undecided, since the lowest states are too close to rank with confidence.", "The crystal comes out as a metal with its U, which suits insulators: a U favours moments, and an order of charges or orbitals that would open a gap can be missed."]}, "run_times": {"this_property": ["r²SCAN+U single point with band energies, 6 runs (22 atoms, 320 k-points, spin-polarised): from 56 s (bands at 87 k-points) to 79 s (bands at 320 k-points) on 16 vCPUs (AMD EPYC), summing to 6.9 min.", "BoltzTraP2, band interpolation and Boltzmann transport, 3 runs (22 atoms, 6 bands): from 3 s (87 irreducible k-points) to 5 s (570 irreducible k-points) on 4 vCPUs (AMD EPYC), summing to 11 s.", "Together these used 1.9 vCPU-hours."]}}